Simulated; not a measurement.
{"formula": "Mg4PdAl", "space_group": "I422", "property": "plasma frequency and Fermi velocity", "method": {"name": "r²SCAN", "program": "The DFT code and BoltzTraP2 26.3.1", "known_error": "In our tests on 28 metals, its plasma frequencies missed the measured ones by 13% in the median and were mostly too high, most of all in the magnets Fe and FeSn, at 1.7 and 2.6 times the measured."}, "notes": ["BoltzTraP2 interpolated the bands from 196 irreducible k-points. The sums over the Fermi surface are at 300 K, without spin–orbit coupling. The plasma frequency is Drude's, unscreened. All electrons are taken to have one mean free path λ, which isn't calculated. Correlations that make electrons heavier are left out."], "values": {"plasma_frequency_eV": 5.74, "rms_fermi_velocity_1e5_m_per_s": 9.23, "resistivity_times_mean_free_path_1e-16_ohm_m2": 14.4, "lowest_plasma_frequency_eV": 5.45, "highest_plasma_frequency_eV": 5.89, "resistivity_times_mean_free_path_along_best_axis_1e-16_ohm_m2": 13.7, "resistivity_times_mean_free_path_along_worst_axis_1e-16_ohm_m2": 16.0}, "structure": {"cell": {"a": 6.726, "c": 5.185}, "sites": [["Mg", "8j", 0.3383, 0.8383, 0.25], ["Pd", "2a", 0, 0, 0], ["Al", "2b", 0, 0, 0.5]], "relaxed_in": "r²SCAN", "starting_structure": "a calculated one from the Alexandria database"}, "ground_state": {"method": "r²SCAN", "program": "dft", "energy_above_hull_meV_per_atom": 37, "magnetic_order": "none"}, "notes_on_the_results": {"notes": ["The plasma frequency is 5.89 eV in the ab plane and 5.45 along c, with a root mean square of 5.74. On their own k-mesh, these sums have 0.29 states per eV and atom at the Fermi level.", "The resistivity times λ is 13.7 × 10⁻¹⁶ Ω m² in the ab plane and 16.0 along c, with a harmonic mean of 14.4."]}, "run_times": {"this_property": ["r²SCAN single point with band energies, 2 runs (6 atoms, 360 k-points): 14 s (bands at 75 k-points) and 19 s (bands at 196 k-points) on 4 vCPUs (AMD EPYC).", "r²SCAN single point with band energies (6 atoms, 360 k-points, bands at 320 k-points): 12 s on 16 vCPUs (AMD EPYC).", "BoltzTraP2, band interpolation and Boltzmann transport, 2 runs (6 atoms, 4 bands): 11 s (75 irreducible k-points) and 12 s (196 irreducible k-points) on 4 vCPUs (Intel Xeon).", "Together these used 6.9 vCPU-minutes."]}}